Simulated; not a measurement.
{"formula": "Y2SiO4(CO3)", "space_group": "P-1", "property": "vacancy", "of": {"defect": "C vacancy", "charge": 0}, "method": {"name": "r²SCAN supercell, relaxed in a fixed cell", "program": "dft", "known_error": "In 25 pure metals the vacancy's energy was 0.3 eV from the measured one on average and up to 1.1 eV off, and five vacancies other than O's in compounds with a gap were 0.2 to 1.1 eV too low; no alloy or metallic compound was checked, and of magnetic compounds only two oxides, whose O vacancies were 0.3 and 0.9 eV too high."}, "notes": ["It is in a supercell of 110 atoms that repeats every 10.2 Å.", "In the compound the chemical potential of C is at most its element's, and wherever it is lower, the vacancy costs less by as much.", "Only the neutral defect was calculated, though in a crystal with a gap a charged one may cost less.", "The remaining notes are on the crystal's structure and ground state.", "The gap in r²SCAN is typically 20 to 30% too narrow, by our tests."], "caution": "Some of these results are doubtful; see the notes after them.", "structure": {"cell": {"a": 6.464, "b": 6.579, "c": 6.654, "alpha": 95.62, "beta": 116.35, "gamma": 92.57}, "sites": [["Y", "2i", 0.2437, 0.3317, 0.3113], ["Y", "2i", 0.2489, 0.0858, 0.7983], ["Si", "2i", 0.2365, 0.842, 0.2587], ["C", "2i", 0.3054, 0.5891, 0.7666], ["O", "2i", 0.0204, 0.2483, 0.9377], ["O", "2i", 0.1567, 0.7159, 0.75], ["O", "2i", 0.1679, 0.0161, 0.4114], ["O", "2i", 0.2348, 0.4031, 0.6653], ["O", "2i", 0.3727, 0.6679, 0.4072], ["O", "2i", 0.3862, 0.9667, 0.1591], ["O", "2i", 0.4774, 0.3538, 0.122]], "relaxed_in": "r²SCAN", "starting_structure": "a measured one from the Crystallography Open Database"}, "values": {"formation_energy_with_its_atom_put_in_its_element_eV": 6.85, "element_as": "graphite (space group P6_3/mmc)", "change_of_net_moment_muB": 0.0}, "ground_state": {"method": "r²SCAN", "program": "dft", "energy_above_hull_meV_per_atom": 0, "magnetic_order": "none"}, "notes_on_the_results": {"notes": ["With no atom moved, it would take 11.98 eV in a run without spin, and perhaps far less with spin.", "Relaxing moves the nearest atoms: 3 O by between 1.07 Å inwards and 0.12 Å outwards. The distances that shorten by 0.4 Å or more, to under 3.6 Å, are 2 O–O from 2.22 to 1.43 Å, 1 O–Y from 3.72 to 3.26 Å, 1 O–Y from 3.90 to 3.29 Å, 1 O–Y from 4.55 to 3.33 Å, 2 O–O from 4.26 to 3.38 Å and 1 O–O from 4.59 to 3.59 Å.", "The crystal's gap in r²SCAN is 5.58 eV, and the vacancy leaves 2.0 electrons in it, about 1.5 eV above the valence band, and 2.0 empty states in it, about 5.1 eV above the valence band.", "A learned potential (PET-OMat) gave DFT its first guess. It also pushed the atoms around this vacancy to look for other minima, and the lowest that it reached in that way led DFT to a higher form. DFT also started from the undistorted crystal, and that gave the form that counts. Six further starting structures for DFT had a new bond between two of the vacancy's anions, or one anion moved into the empty site. Those gave no clearly lower form. Also relaxed: the same site from a pushed guess, 0.06 eV higher (its largest move is O's 1.19 Å, its shortest new contact is O–O at 1.43 Å and its highest filled level lies about 1.6 eV above the valence band); the same site from a starting structure with an anion in the empty site, 0.44 eV higher (its largest move is O's 1.14 Å, its shortest new contact is O–O at 1.42 Å and its highest filled level lies about 1.7 eV above the valence band)."]}, "run_times": {"this_property": ["The learned potential PET-OMat, relaxations of a supercell with a vacancy (109 atoms, 1 defect position): 3.3 min on 16 vCPUs (AMD EPYC).", "r²SCAN relaxation in a fixed cell, 9 runs (8 k-points): from 36 s (110 atoms, 5 steps) to 1.9 min (109 atoms, 14 steps) on 16 vCPUs (AMD EPYC), summing to 11 min.", "r²SCAN single point, 20 runs: from 9 s (22 atoms, 90 k-points) to 59 s (109 atoms, 18 k-points) on 16 vCPUs (AMD EPYC), summing to 15 min.", "r²SCAN single point (22 atoms, 40 k-points): 12 s on 4 vCPUs (AMD EPYC).", "Together these used 7.9 vCPU-hours.", "Its runs, timed or not, include those on the perfect crystal, but not any shared ones behind its element's energy."]}}